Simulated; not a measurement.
{"formula": "Mg8Pt", "space_group": "I4/mmm", "property": "plasma frequency and Fermi velocity", "method": {"name": "r²SCAN", "program": "The DFT code and BoltzTraP2 26.3.1", "known_error": "In our tests on 28 metals, its plasma frequencies missed the measured ones by 13% in the median and were mostly too high, most of all in the magnets Fe and FeSn, at 1.7 and 2.6 times the measured."}, "notes": ["BoltzTraP2 interpolated the bands from 285 irreducible k-points. The sums over the Fermi surface are at 300 K, without spin–orbit coupling. The plasma frequency is Drude's, unscreened. All electrons are taken to have one mean free path λ, which isn't calculated. Correlations that make electrons heavier are left out."], "structure": {"cell": {"a": 9.784, "c": 3.806}, "sites": [["Mg", "8h", 0.3484, 0.3484, 0], ["Mg", "8i", 0.3284, 0, 0], ["Pt", "2a", 0, 0, 0]], "relaxed_in": "r²SCAN", "starting_structure": "a calculated one from the Alexandria database"}, "values": {"plasma_frequency_eV": 5.93, "rms_fermi_velocity_1e5_m_per_s": 9.39, "resistivity_times_mean_free_path_1e-16_ohm_m2": 13.8, "lowest_plasma_frequency_eV": 5.63, "highest_plasma_frequency_eV": 6.48, "resistivity_times_mean_free_path_along_best_axis_1e-16_ohm_m2": 11.8, "resistivity_times_mean_free_path_along_worst_axis_1e-16_ohm_m2": 15.1}, "ground_state": {"method": "r²SCAN", "program": "dft", "energy_above_hull_meV_per_atom": 68, "magnetic_order": "none"}, "notes_on_the_results": {"notes": ["The plasma frequency is 5.63 eV in the ab plane and 6.48 along c, with a root mean square of 5.93. On their own k-mesh, these sums have 0.31 states per eV and atom at the Fermi level.", "The resistivity times λ is 15.1 × 10⁻¹⁶ Ω m² in the ab plane and 11.8 along c, with a harmonic mean of 13.8."]}, "run_times": {"this_property": ["r²SCAN single point with band energies (9 atoms, 320 k-points, bands at 51 k-points): 19 s on 4 vCPUs (Intel Xeon).", "r²SCAN single point with band energies, 4 runs (9 atoms, 320 k-points): from 7 s (bands at 285 k-points) to 17 s (bands at 320 k-points) on 16 vCPUs, summing to 43 s.", "BoltzTraP2, band interpolation and Boltzmann transport, 3 runs (9 atoms, 8 bands): from 9 s (51 irreducible k-points) to 13 s (134 irreducible k-points) on 4 vCPUs (AMD EPYC), summing to 33 s.", "Together these used 15 vCPU-minutes."]}}